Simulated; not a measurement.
{"formula": "Ca3CdCl8", "space_group": "R-3m", "property": "spin–orbit splittings at the band edges", "method": {"name": "r²SCAN with spin–orbit coupling", "program": "dft", "known_error": "In our tests on 11 semiconductors with no atom heavier than tellurium, r²SCAN's split-off energies were typically 5% under the measured ones (in Carrier and Wei, arXiv:cond-mat/0403409), while its gaps are usually too narrow, and its spin splittings have had only one test against measurement (Sakano et al., arXiv:1205.3005)."}, "notes": ["The bands, and so the gap, were made self-consistent with spin–orbit coupling, with no atom moved.", "The crystal has an inversion, which with time reversal keeps every level twofold, so no band's spins are split.", "The remaining notes are on the crystal's structure and ground state.", "The gap of a halide in r²SCAN+rVV10 is typically 25 to 35% too narrow, by our tests."], "values": {"r²SCAN_gap_without_the_coupling_eV": 4.39, "r²SCAN_gap_with_the_coupling_eV": 4.38, "valence_top_at": "Γ", "conduction_bottom_at": "Γ", "valence_spin_splitting_meV": 0, "valence_spin_splitting_coefficient_α_eV_Å": 0, "conduction_spin_splitting_meV": 0, "conduction_spin_splitting_coefficient_α_eV_Å": 0}, "structure": {"cell": {"a": 8.059, "c": 17.075}, "sites": [["Ca", "9d", 0.5, 0, 0.5], ["Cd", "3b", 0, 0, 0.5], ["Cl", "6c", 0, 0, 0.2483], ["Cl", "18h", 0.1617, 0.8383, 0.5823]], "relaxed_in": "r²SCAN+rVV10", "starting_structure": "a calculated one from the Alexandria database"}, "ground_state": {"method": "r²SCAN+rVV10", "program": "dft", "energy_above_hull_meV_per_atom": 31, "magnetic_order": "none"}, "notes_on_the_results": {"notes": ["Without the coupling, the valence edge at Γ has three levels within 59 meV. With it, the second pair of levels there lies 50 meV lower than the first, and the third 76 meV lower. The closest fit to one threefold level has a split-off energy of 32 meV. That doesn't count as a value, since unrelated levels can fit so small an energy by chance.", "Without the coupling, the conduction edge isn't a threefold level that lies clear of the other bands, so it gets no split-off energy."]}, "run_times": {"this_property": ["r²SCAN single point, 2 runs (12 atoms): 7 s (3×3×3 k-mesh) and 10 s (5×5×5 k-mesh) on 4 vCPUs (Intel Xeon).", "r²SCAN single point with band energies, 2 runs (12 atoms, 3×3×3 k-mesh): 8 s (bands at 3 k-points) and 19 s (bands at 42 k-points) on 4 vCPUs (Intel Xeon).", "r²SCAN+SOC single point with band energies (12 atoms, 3×3×3 k-mesh, with a search for the band edges over many further k-points): 16 s on 16 vCPUs (Intel Xeon).", "Together these used 7.2 vCPU-minutes."]}}